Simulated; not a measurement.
{"formula": "MgSiP2", "space_group": "I-42d", "property": "relaxed structure and ground state", "method": {"name": "revPBE+D3", "program": "dft", "in_general": "The crystal is relaxed with density functional theory in a plane-wave PAW code, using revPBE+D3, with spin. That is revPBE, a GGA functional, with the D3(BJ) correction for dispersion forces. DFT starts from a learned potential's guess (PET-MAD or PET-OMat) where that lies near the starting structure, and from the starting structure too where the guess goes far. A few collinear magnetic orders are tried wherever a moment survives, and the relaxation keeps the starting symmetry unless such an order lowers it. All this is at 0 K, for perfectly ordered crystals, without zero-point energy, spin–orbit coupling or a Hubbard U."}, "structure": {"cell": {"a": 5.719, "c": 9.769}, "sites": [["Mg", "4a", 0, 0, 0], ["Si", "4b", 0, 0, 0.5], ["P", "8d", 0.2909, 0.25, 0.125]], "relaxed_in": "revPBE+D3", "starting_structure": "a calculated one from the Open Quantum Materials Database", "before_relaxation": {"space_group": "I-42d", "cell": {"a": 5.737, "c": 10.253}, "sites": [["Mg", "4a", 0, 0, 0], ["Si", "4b", 0, 0, 0.5], ["P", "8d", 0.2911, 0.25, 0.125]]}}, "values": {"volume_Å3_per_atom": 19.97, "density_g_per_cm3": 2.38, "formation_energy_eV_per_atom": -0.405, "band_gap_eV": 1.13, "least_direct_gap_eV": 1.13, "magnetic_order": "none"}, "notes_on_the_results": {"notes": ["Relaxed MgSiP₂: space group I-42d, 8 atoms in the primitive cell, 19.97 Å³ per atom, 2.38 g/cm³", "Neighbours: Mg has 4 P at 2.51 Å [MgP₄ tetrahedron, angles 104 to 122°]. Si has 4 P at 2.23 Å [SiP₄ tetrahedron, angles 107 to 114°]. P has 2 Si at 2.23 Å (115° apart) and 2 Mg at 2.51 Å. The shortest Mg–Mg distance is 3.76 Å, Mg–Si 3.76 Å and Si–Si 3.76 Å.", "Formation energy: −0.405 eV per atom, from hcp Mg (space group P6_3/mmc), Si (space group Fd-3m) and black P (space group Cmce; measured enthalpies start from red P or else from white P, which lies higher).", "Magnetism: no moments survive from a start with parallel spins.", "Band gap (revPBE+D3): 1.13 eV, direct, at Γ."]}, "run_times": {"this_calculation": ["revPBE+D3 single point, 2 runs (8 atoms): 6 s (245 k-points) and 12 s (75 k-points, spin-polarised) on 4 vCPUs (Intel Xeon).", "revPBE+D3 relaxation (8 atoms, 75 k-points, 6 steps): 23 s on 4 vCPUs (Intel Xeon).", "revPBE+D3 single point with band energies, 2 runs (8 atoms, 75 k-points): 4 s (bands at 3 k-points) and 12 s (bands at 59 k-points) on 4 vCPUs (Intel Xeon).", "s-dftd3, D3 dispersion energies at several volumes (8 atoms): 2 s on 4 vCPUs (AMD EPYC).", "Together these used 3.9 vCPU-minutes."]}}